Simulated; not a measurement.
{"formula": "HfTi3Sb2", "space_group": "Pmc2_1", "property": "Bader charges", "method": {"name": "r²SCAN, with Bader's analysis of the density", "program": "our DFT code", "known_error": "In our tests on over 100 crystals, our DFT code's and VASP's mean charges of an element differed by 0.01 e in the median, and by about 0.3 e at most, in perchlorates, where our DFT code's match a calculation with all the electrons."}, "notes": ["Sites are numbered by element in the order of the structure's list, and are given only where an element's atoms differ by 0.05 e or more.", "A Bader charge is not an oxidation state: in a salt it's usually smaller, and in an alloy it also counts how the atoms share the space.", "Our own script averages the atoms' charges, and gives any maximum of the density on a bond between two like atoms of a non-metal or metalloid to those atoms.", "Electrons between the atoms, as in an electride, count as an atom's unless the density has a maximum there.", "The values leave out spin–orbit coupling."], "caution": "The crystal's structure or ground state is in some doubt; see the notes after the results.", "structure": {"cell": {"a": 3.756, "b": 8.75, "c": 7.12}, "sites": [["Hf", "2a", 0, 0.0783, 0], ["Ti", "2a", 0, 0.3151, 0.4378], ["Ti", "2b", 0.5, 0.1872, 0.6893], ["Ti", "2b", 0.5, 0.4244, 0.1242], ["Sb", "2a", 0, 0.3884, 0.8246], ["Sb", "2b", 0.5, 0.1212, 0.3017]], "relaxed_in": "r²SCAN", "starting_structure": "a calculated one from the Alexandria database"}, "values": {"mean_charges_e": {"Hf": 1.1, "Ti": 0.89, "Sb": -1.89}, "charges_of_unlike_sites_e": {"Ti1": 0.84, "Ti2": 0.78, "Ti3": 1.06, "Sb1": -1.86, "Sb2": -1.91}, "mean_basin_volumes_Å3": {"Hf": 17.4, "Ti": 13.5, "Sb": 29.5}}, "ground_state": {"method": "r²SCAN", "program": "our DFT code", "energy_above_hull_meV_per_atom": 24, "magnetic_order": "antiferromagnetic"}, "notes_on_the_results": {"notes": ["The remaining notes are on the crystal's structure and ground state.", "DFT often gives a metal weak moments that the real one lacks, so this one's may not be real."]}, "run_times": {"this_property": ["Our DFT code, r²SCAN single point with Bader charges (24 atoms, 240 k-points, spin-polarised): 10 min on 16 vCPUs (Intel Xeon)."]}}